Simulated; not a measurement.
{"formula": "V4W4Mo3", "space_group": "I4/mmm", "property": "orbital make-up of the electronic states", "method": {"name": "r²SCAN, with Löwdin's projections of the states", "program": "our DFT code", "known_error": "In our tests on 61 crystals, our DFT code and VASP agreed within 0.05 eV on a centre and 1 point on a share nine times in ten, but another choice of orbitals often changes a share by 10 to 60% of itself, and typically moves a centre by 0.1 eV, or by 0.3 for an early metal's d and 0.7 for a metal's p."}, "notes": ["Our DFT code projects the states on free atoms' orbitals, made orthogonal by Löwdin's method, and our own script averages over energy, so counts and shares are approximate.", "A shell's centre is the mean energy of the middle 80% of its filled states, over all its element's atoms, and its marks are the means around their 10% and 90% points. Its count includes its share of the bonds, so a formally empty shell has one too.", "Energies are from the Fermi level, and states are counted down to −17 eV. A shell may have gaps between its marks, so its centre is a mean and needn't be a level. Weight in a distant band can pull a mark far out, and the centre too.", "Densities of states are of both spins, and are converged to about 5%, except beside narrow peaks and in dips. Those at the Fermi level are averaged over about 0.1 eV, so beside a steep edge they take in its tail.", "The rest of the states lies in shells that aren't named, such as most elements' outer s, or in no orbital, as between the atoms. Most metals' empty p shells aren't projected on, so their neighbours' counts and shares take in part of that weight.", "These states are calculated without spin–orbit coupling, which would split W 5d."], "structure": {"cell": {"a": 3.097, "c": 33.974}, "sites": [["V", "4e", 0, 0, 0.092], ["V", "4e", 0, 0, 0.2717], ["W", "4e", 0, 0, 0.1834], ["W", "4e", 0, 0, 0.4531], ["Mo", "2a", 0, 0, 0], ["Mo", "4e", 0, 0, 0.3632]], "relaxed_in": "r²SCAN", "starting_structure": "a calculated one from the Alexandria database"}, "values": {"filled_shells": {"V 3d": {"electrons_per_atom": 3.9, "centre_eV": -1.59, "lower_mark_eV": -3.6, "upper_mark_eV": -0.4}, "W 5d": {"electrons_per_atom": 4.9, "centre_eV": -2.51, "lower_mark_eV": -4.4, "upper_mark_eV": -0.8}, "Mo 4d": {"electrons_per_atom": 5.3, "centre_eV": -2.57, "lower_mark_eV": -4.6, "upper_mark_eV": -0.8}}, "states_at_the_fermi_level_per_eV_per_atom": 0.54, "mean_states_per_eV_per_atom_in_ranges_from_the_fermi_level": {"−1.5 to 0 eV": 1.2, "−0.3 to 0 eV": 0.73, "0 to 0.3 eV": 0.47, "0 to 1.5 eV": 0.59}, "shares_at_the_fermi_level_percent": {"V 3d": 43, "W 5d": 23, "Mo 4d": 14, "the rest": 19}, "states_at_the_fermi_level_per_eV_per_atom_of_its_element": {"V 3d": 0.64, "W 5d": 0.34, "Mo 4d": 0.28}}, "ground_state": {"method": "r²SCAN", "program": "our DFT code", "energy_above_hull_meV_per_atom": 23, "magnetic_order": "none"}, "notes_on_the_results": {"notes": ["Within 1.5 eV of the Fermi level the density of states, per eV and atom and averaged over about 0.1 eV, is highest (1.63) at −0.95 eV. Within 1.5 eV of the Fermi level it is lowest (0.41) at +0.70 eV.", "The remaining notes are on the crystal's structure and ground state.", "Another structure of this formula, one from Alexandria in space group C2/m, lies 11 meV per atom below the crystal."]}, "run_times": {"this_property": ["Our DFT code, r²SCAN single point with density of states (11 atoms, 12×12×12 k-mesh, 21×21×21 k-mesh for the density of states): 47 s on 16 vCPUs (AMD EPYC)."]}}